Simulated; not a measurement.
{"formula": "Al7BN8", "space_group": "Cm", "property": "a dopant's or impurity's charge states, levels and formation energy", "of": {"defect": "Nb on B's site"}, "series": ["Guests on B's site in Al7BN8 (Cm)", "Nb on B's site in different crystals"], "results": {"r²SCAN": {"method": {"name": "r²SCAN supercell at one k-point, searched from several starting structures in PBEsol, corrected for its size, and set against HSE06's band edges, with the energies of the states that are stable or nearly so from a larger supercell of 240 atoms", "program": "VASP 6.6.1 for the supercells and the alignment of the band edges, and our DFT code for the host's permittivities, gap in HSE06 and competing phases, with our own scripts for the search, the relaxations and the size correction", "known_error": "As it's run here, against 33 measured levels of 4d and 5d metals on a site (21 in Si or Ge), this method was 0.18 eV off on average, or 14% of the gap (35% at worst), and mostly too high, where guessing mid-gap is 26% off. Any that it didn't find in the gap (5) count as at its edge. That passed our mark. The tests of the method as it's run here weren't blind: the calculation, and our rules for which values count, were refined after results on those cases had been seen, though nothing was fitted to them. Formation energies were checked only for 8 interstitial 3d metals in Si, and were 0.43 eV (16%) from measured ones on average, and mostly too low.", "formation_energies": "They are VASP's, all lowered by 0.02 eV, which is our DFT code's difference from it on single points at a charge of +2, each with its own elements. That is because VASP's PAW files here are lighter."}, "values": {"host_band_gap_in_HSE06_eV": 5.08, "stable_charges": [2, 1, 0, -1], "transition_levels": [{"charges": "+2/+1", "above_valence_band_eV": 2.6, "below_conduction_band_eV": 2.49}, {"charges": "+1/0", "above_valence_band_eV": 3.23, "below_conduction_band_eV": 1.86}, {"charges": "0/-1", "above_valence_band_eV": 4.68, "below_conduction_band_eV": 0.4}], "formation_energy_with_fermi_level_at_valence_band_top_eV": {"+2": -5.26, "+1": -2.66, "0": 0.56, "-1": 5.25, "-2": 10.59, "-3": 15.97}, "formation_energy_with_fermi_level_in_mid_gap_eV": -0.17, "growth_for_these_energies": {"favours_the_defect": "most", "chemical_potentials_from_elements_at_0_K_eV": {"Nb": -0.81, "B": -0.9}, "in_equilibrium_with": ["the phases into which the crystal would decompose, in its place", "solid NbN from the Materials Project", "solid BN from the Materials Project"]}, "unpaired_electrons": {"+2": 0, "+1": 1, "0": 2, "-1": 3}, "capture_of_a_carrier": {"charge_before": 1, "captures": "hole", "zero_phonon_line_eV": 2.6, "relaxation_energy_eV": 0.76, "mean_phonon_energy_meV": 85, "huang_rhys_factor": 9.0, "classical_barrier_to_nonradiative_capture_eV": 1.1, "emission_peak_if_radiative_eV": 1.83, "emission_width_at_300_K_eV": 0.62}}, "bader_charges": {"method": "Bader's partition of r²SCAN's density in our DFT code, on VASP's structures and spins, in units of e. They are usually much smaller than formal charges.", "by_the_cell's_charge": {"+2": {"guest": 2.44, "atom_that_it_replaces": 2.16, "nearest_neighbours": [{"element": "N", "count": 4, "mean_charge": -2.12, "in_the_perfect_crystal": -2.41}]}, "+1": {"guest": 2.12, "atom_that_it_replaces": 2.16, "nearest_neighbours": [{"element": "N", "count": 4, "mean_charge": -2.23, "in_the_perfect_crystal": -2.41}]}, "0": {"guest": 1.75, "atom_that_it_replaces": 2.16, "nearest_neighbours": [{"element": "N", "count": 4, "mean_charge": -2.31, "in_the_perfect_crystal": -2.41}]}, "−1": {"guest": 1.35, "atom_that_it_replaces": 2.16, "nearest_neighbours": [{"element": "N", "count": 4, "mean_charge": -2.38, "in_the_perfect_crystal": -2.41}]}}}, "second_code": {"method": "Our DFT code repeated the stable states in r²SCAN as single points on VASP's structures and spins, with its own PAW files and its own energies of the elements. It then searched each for a lower electronic state, with the spin free and the atoms held. The structures, the band edges, any change in a larger supercell and any hydrogen-like estimate are taken from the first calculation, so those aren't checked.", "levels_above_valence_band": {"(+2/+1)": {"VASP_eV": 2.6, "dft_eV": 2.6, "difference_as_percent_of_the_gap": 0.2}, "(+1/0)": {"VASP_eV": 3.23, "dft_eV": 3.22, "difference_as_percent_of_the_gap": -0.1}, "(0/−1)": {"VASP_eV": 4.68, "dft_eV": 4.67, "difference_as_percent_of_the_gap": -0.3}}, "formation_energy_from_the_elements_in_mid_gap": {"VASP_eV": -0.06, "dft_eV": -0.08}, "search_by_charge": {"+2": "It found no state more than 0.05 eV lower.", "+1": "It found no state more than 0.05 eV lower.", "0": "It found no state more than 0.05 eV lower.", "−1": "It found no state more than 0.05 eV lower."}}, "g0w0": {"method": "Our DFT code ran G₀W₀ from r²SCAN, without spin–orbit coupling, on the host's own cell, with a k-mesh of 3×3×3, and on the defect's closed shells, with the supercell's 96 sites and one k-point. A closed shell's quasiparticle gives the level with the atoms held, and our own code corrects that for the cell's size, taking its charge as a point. VASP's energy of the relaxation that follows is added where an electron leaves, and subtracted where one arrives. A level that takes several electrons at once is the mean of its steps. These levels weren't converged in the cell's size or checked against measurements, and a d or f level can depend strongly on the functional from which G₀W₀ starts.", "host's_gap_eV": 5.84, "levels": {"(+2/+1)": {"r²SCAN's_level_as_percent_of_HSE06's_gap": 51, "G₀W₀'s_level_above_its_valence_band_eV": 2.79, "as_percent_of_its_gap": 48, "steps": [{"from_charge": 2, "to_charge": 1, "G₀W₀'s_level_with_the_atoms_held_eV": 3.62, "r²SCAN's_relaxation_energy_eV": 0.86, "change_in_a_larger_supercell_eV": 0.04}]}}}}, "HSE06": {"method": {"name": "HSE06 supercell at one k-point, with the atoms relaxed from where r²SCAN left them after a search in PBEsol, and corrected for its size, with r²SCAN's changes of energy in a larger supercell of 240 atoms", "program": "Our DFT code, after the semilocal runs in VASP 6.6.1, with our own scripts for the search, the relaxations and the size correction", "known_error": "As it's run here, against 33 measured levels of 4d and 5d metals on a site (21 in Si or Ge), this method was 0.12 eV off on average, or 10% of the gap (32% at worst), and mostly too high, where guessing mid-gap is 26% off. Any that it didn't find in the gap (6) count as at its edge. That passed our mark. The tests of the method as it's run here weren't blind: the calculation, and our rules for which values count, were refined after results on those cases had been seen, though nothing was fitted to them."}, "values": {"host_band_gap_eV": 5.04, "stable_charges": [2, 1, 0, -1], "transition_levels": [{"charges": "+2/+1", "above_valence_band_eV": 2.4, "below_conduction_band_eV": 2.65}, {"charges": "+1/0", "above_valence_band_eV": 3.08, "below_conduction_band_eV": 1.96}, {"charges": "0/-1", "above_valence_band_eV": 4.57, "below_conduction_band_eV": 0.47}], "capture_of_a_carrier": {"charge_before": 2, "captures": "electron", "zero_phonon_line_eV": 2.65, "relaxation_energy_eV": 0.84, "mean_phonon_energy_meV": 95, "huang_rhys_factor": 8.8, "classical_barrier_to_nonradiative_capture_eV": 0.98, "emission_peak_if_radiative_eV": 1.81, "emission_width_at_300_K_eV": 0.68}}}, "DD-RSH-CAM": {"method": {"name": "DD-RSH-CAM supercell at one k-point, with the atoms relaxed from where r²SCAN left them after a search in PBEsol, and corrected for its size, with r²SCAN's changes of energy in a larger supercell of 240 atoms", "program": "Our DFT code, after the semilocal runs in VASP 6.6.1, with our own scripts for the search, the relaxations and the size correction", "known_error": "As it's run here, against 31 measured levels of 4d and 5d metals on a site (21 in Si or Ge), this method was 0.17 eV off on average, or 13% of the gap (32% at worst), and mostly too high, where guessing mid-gap is 25% off. Any that it didn't find in the gap (6) count as at its edge. That passed our mark. It gave no value for 2 more. The tests of the method as it's run here weren't blind: the calculation, and our rules for which values count, were refined after results on those cases had been seen, though nothing was fitted to them."}, "values": {"host_band_gap_eV": 5.89, "stable_charges": [2, 1, 0, -1, -2, -3], "transition_levels": [{"charges": "+2/+1", "above_valence_band_eV": 2.88, "below_conduction_band_eV": 3.02}, {"charges": "+1/0", "above_valence_band_eV": 3.56, "below_conduction_band_eV": 2.33}, {"charges": "0/-1", "above_valence_band_eV": 5.15, "below_conduction_band_eV": 0.75}, {"charges": "-1/-2", "above_valence_band_eV": 5.78, "below_conduction_band_eV": 0.11}, {"charges": "-2/-3", "above_valence_band_eV": 5.82, "below_conduction_band_eV": 0.07}], "capture_of_a_carrier": {"charge_before": 2, "captures": "electron", "zero_phonon_line_eV": 3.02, "relaxation_energy_eV": 0.89, "mean_phonon_energy_meV": 96, "huang_rhys_factor": 9.3, "classical_barrier_to_nonradiative_capture_eV": 1.27, "emission_peak_if_radiative_eV": 2.13, "emission_width_at_300_K_eV": 0.71}}}}, "agreement": "The functionals r²SCAN, HSE06 and DD-RSH-CAM agree that this defect can turn positive (a donor level) or negative (an acceptor level), but not on its charges: in r²SCAN and HSE06 it is stable at a charge of +2, +1, 0 and −1; in DD-RSH-CAM at +2, +1, 0, −1, −2 and −3. A level counts here however deep it is, and needn't dope the crystal. Of the levels that can be compared, (0/−1) differs most: r²SCAN, HSE06 and DD-RSH-CAM put it 92%, 91% and 87% of the way up their gaps, and differ by 5% of the gap. These results aren't independent: the hybrids start from r²SCAN's structures and spins, or from each other's, and try no other charge, and r²SCAN takes HSE06's band edges.", "formation_energy_from_the_elements_in_mid_gap": {"about": "The guest comes from its element at 0 K, and any atom that it replaces returns to its own, so no compound limits their chemical potentials. The Fermi level is in the middle of HSE06's gap, and each method has its own lowest charge there. The elements have r²SCAN's structures and magnetic orders in each method, but for weak moments and moves worth under 0.05 eV, and any change that r²SCAN found in a larger supercell is added in each. Unless it's noted otherwise, the r²SCAN and rev-vdW-DF2 values are VASP's, shifted by our DFT code's difference from it on single points in r²SCAN. The HSE06 value comes from the same code and supercells as its levels, with no dispersion forces. The rev-vdW-DF2 value comes from single points in VASP on r²SCAN's structures and spins, at each charge within 0.5 eV of the lowest in r²SCAN. HSE06's and rev-vdW-DF2's formation energies haven't been checked against measurements. The charge in mid-gap is +2 in r²SCAN, +1 in HSE06, +2 in rev-vdW-DF2. HSE06's value rests on elemental Nb, and a hybrid is poorly suited to a metal with partly filled d bands.", "r²SCAN": {"program": "VASP, shifted towards our DFT code", "charge": 2, "energy_eV": -0.08}, "HSE06": {"program": "our DFT code", "charge": 1, "energy_eV": -0.09, "by_charge_with_fermi_level_at_valence_band_top_eV": {"+2": -5.01, "+1": -2.61, "0": 0.47, "−1": 5.04}}, "rev-vdW-DF2": {"program": "VASP, shifted towards our DFT code", "charge": 2, "energy_eV": 0.49}, "agreement": {"on_the_sign": "too near zero to tell", "spread_eV": 0.58, "spread_as_percent_of_the_mean_size": 264}}, "explaining_quantities": {"about": "These are for the first supercell, and the charges that came out stable, except those whose energy is only an estimate. Each functional relaxes from the last one's structure, and stops once it's predicted to gain under 8 meV more (16 in r²SCAN, after its first step), so distances may be a few hundredths of an Å off its own minimum, or still the last one's. One k-point can split bonds that should be equal, by as much as 6% for a soft centre in a narrow gap, and so a splitting of that size doesn't show a real distortion. A guest's move off its site may be false too. Orbitals are Kohn–Sham ones at the supercell's one k-point, which misses the band edges, and count from that functional's own valence-band top with no correction for the cell's charge, so they aren't transition levels. The nearest atoms needn't all be bonded.", "host_band_edges_on_r²SCAN's_structure_with_the_mean_potentials_aligned": {"r²SCAN": {"valence_band_top_eV": 0.0, "conduction_band_bottom_eV": 4.35}, "HSE06": {"valence_band_top_eV": -0.65, "conduction_band_bottom_eV": 4.43}}, "host_static_permittivity_in_r²SCAN_principal_values": [8.9, 9.5, 9.6], "r²SCAN": {"moments_and_shares": "within VASP's atomic spheres", "nearest_atoms_of_the_replaced_atom_Å": {"N": [1.63, 1.68, 1.71, 1.71]}, "by_charge": {"+2": {"nearest_atoms_Å": {"N": [1.94, 1.94, 1.95, 1.95]}, "guest_off_its_site_Å": 0.16, "largest_move_of_a_host_atom_Å": 0.29, "the_cell's_moment_μB": 0, "highest_filled_orbital": {"eV": -0.26, "percent_on_the_guest": 0}, "lowest_empty_orbital": {"eV": 2.74, "percent_on_the_guest": 77}}, "+1": {"nearest_atoms_Å": {"N": [1.96, 2.02, 2.05, 2.09]}, "guest_off_its_site_Å": 0.26, "largest_move_of_a_host_atom_Å": 0.38, "the_cell's_moment_μB": 1, "moment_on_the_guest_μB": 0.71, "highest_filled_orbital": {"eV": 2.29, "percent_on_the_guest": 78}, "lowest_empty_orbital": {"eV": 2.97, "percent_on_the_guest": 79}}, "0": {"nearest_atoms_Å": {"N": [2.09, 2.09, 2.1, 2.21, 2.61]}, "guest_off_its_site_Å": 0.33, "largest_move_of_a_host_atom_Å": 0.48, "the_cell's_moment_μB": 2, "moment_on_the_guest_μB": 1.36, "highest_filled_orbital": {"eV": 2.65, "percent_on_the_guest": 80}, "lowest_empty_orbital": {"eV": 4.26, "percent_on_the_guest": 70}}, "-1": {"nearest_atoms_Å": {"N": [2.16, 2.17, 2.23, 2.24, 2.64]}, "guest_off_its_site_Å": 0.34, "largest_move_of_a_host_atom_Å": 0.6, "the_cell's_moment_μB": 3, "moment_on_the_guest_μB": 1.72, "highest_filled_orbital": {"eV": 3.41, "percent_on_the_guest": 64}, "lowest_empty_orbital": {"eV": 4.37, "percent_on_the_guest": 75}}}}, "HSE06": {"moments_and_shares": "Hirshfeld's and Voronoi's, in our DFT code", "nearest_atoms_of_the_replaced_atom_Å": {"N": [1.63, 1.68, 1.71, 1.71]}, "by_charge": {"+2": {"nearest_atoms_Å": {"N": [1.94, 1.95, 1.95, 1.95]}, "guest_off_its_site_Å": 0.15, "largest_move_of_a_host_atom_Å": 0.3, "the_cell's_moment_μB": 0, "highest_filled_orbital": {"eV": -0.28, "percent_on_the_guest": 0}, "lowest_empty_orbital": {"eV": 3.67, "percent_on_the_guest": 56}}, "+1": {"nearest_atoms_Å": {"N": [1.96, 2.02, 2.05, 2.08]}, "guest_off_its_site_Å": 0.26, "largest_move_of_a_host_atom_Å": 0.39, "the_cell's_moment_μB": 1, "moment_on_the_guest_μB": 0.72, "highest_filled_orbital": {"eV": 2.17, "percent_on_the_guest": 59}, "lowest_empty_orbital": {"eV": 3.98, "percent_on_the_guest": 57}}, "0": {"nearest_atoms_Å": {"N": [2.08, 2.08, 2.08, 2.21, 2.58]}, "guest_off_its_site_Å": 0.34, "largest_move_of_a_host_atom_Å": 0.48, "the_cell's_moment_μB": 2, "moment_on_the_guest_μB": 1.41, "highest_filled_orbital": {"eV": 2.64, "percent_on_the_guest": 61}, "lowest_empty_orbital": {"eV": 5.13, "percent_on_the_guest": 40}}, "-1": {"nearest_atoms_Å": {"N": [2.16, 2.16, 2.21, 2.22, 2.63]}, "guest_off_its_site_Å": 0.32, "largest_move_of_a_host_atom_Å": 0.59, "the_cell's_moment_μB": 3, "moment_on_the_guest_μB": 1.9, "highest_filled_orbital": {"eV": 3.76, "percent_on_the_guest": 43}, "lowest_empty_orbital": {"eV": 5.31, "percent_on_the_guest": 46}}}}, "DD-RSH-CAM": {"moments_and_shares": "Hirshfeld's and Voronoi's, in our DFT code", "nearest_atoms_of_the_replaced_atom_Å": {"N": [1.63, 1.68, 1.71, 1.71]}, "by_charge": {"+2": {"nearest_atoms_Å": {"N": [1.93, 1.94, 1.94, 1.94]}, "guest_off_its_site_Å": 0.14, "largest_move_of_a_host_atom_Å": 0.29, "the_cell's_moment_μB": 0, "highest_filled_orbital": {"eV": -0.29, "percent_on_the_guest": 0}, "lowest_empty_orbital": {"eV": 4.71, "percent_on_the_guest": 56}}, "+1": {"nearest_atoms_Å": {"N": [1.96, 2.01, 2.05, 2.08]}, "guest_off_its_site_Å": 0.25, "largest_move_of_a_host_atom_Å": 0.38, "the_cell's_moment_μB": 1, "moment_on_the_guest_μB": 0.74, "highest_filled_orbital": {"eV": 2.07, "percent_on_the_guest": 59}, "lowest_empty_orbital": {"eV": 4.99, "percent_on_the_guest": 56}}, "0": {"nearest_atoms_Å": {"N": [2.08, 2.09, 2.09, 2.21, 2.6]}, "guest_off_its_site_Å": 0.32, "largest_move_of_a_host_atom_Å": 0.47, "the_cell's_moment_μB": 2, "moment_on_the_guest_μB": 1.45, "highest_filled_orbital": {"eV": 2.56, "percent_on_the_guest": 62}, "lowest_empty_orbital": {"eV": 6.12, "percent_on_the_guest": 39}}, "-1": {"nearest_atoms_Å": {"N": [2.16, 2.17, 2.22, 2.22, 2.65]}, "guest_off_its_site_Å": 0.31, "largest_move_of_a_host_atom_Å": 0.59, "the_cell's_moment_μB": 3, "moment_on_the_guest_μB": 1.95, "highest_filled_orbital": {"eV": 3.91, "percent_on_the_guest": 44}, "lowest_empty_orbital": {"eV": 6.33, "percent_on_the_guest": 44}}, "-2": {"nearest_atoms_Å": {"N": [2.07, 2.07, 2.09, 2.2, 2.59]}, "guest_off_its_site_Å": 0.35, "largest_move_of_a_host_atom_Å": 0.47, "the_cell's_moment_μB": 2, "moment_on_the_guest_μB": 1.45, "highest_filled_orbital": {"eV": 3.5, "percent_on_the_guest": 3}, "lowest_empty_orbital": {"eV": 6.15, "percent_on_the_guest": 40}}, "-3": {"nearest_atoms_Å": {"N": [2.15, 2.16, 2.21, 2.22, 2.67]}, "guest_off_its_site_Å": 0.29, "largest_move_of_a_host_atom_Å": 0.59, "the_cell's_moment_μB": 3, "moment_on_the_guest_μB": 1.95, "highest_filled_orbital": {"eV": 3.7, "percent_on_the_guest": 43}, "lowest_empty_orbital": {"eV": 6.12, "percent_on_the_guest": 45}}}}}, "structure": {"host": {"relaxed_in": "r²SCAN", "relaxed_by": "our DFT code", "cell": {"a": 9.766, "b": 6.092, "c": 7.183, "beta": 132.7}, "sites": [["Al", "2a", 0, 0, 0], ["Al", "2a", 0.0951, 0, 0.6771], ["Al", "2a", 0.5158, 0, 0.004], ["Al", "4b", 0.2637, 0.2519, 0.5113], ["Al", "4b", 0.3422, 0.2447, 0.1726], ["B", "2a", 0.5887, 0, 0.6741], ["N", "2a", 0.3234, 0, 0.0039], ["N", "2a", 0.4203, 0, 0.671], ["N", "2a", 0.7938, 0, 0.9766], ["N", "2a", 0.9055, 0, 0.6749], ["N", "4b", 0.0727, 0.2707, 0.5221], ["N", "4b", 0.1504, 0.2458, 0.1743]], "starting_structure": "an ordered model of a disordered alloy, made by putting other elements into a structure from the Materials Project or the Crystallography Open Database and relaxing it with the learned potential PET-OMat"}, "defect_in_r²SCAN": {"supercell_vectors_Å": [[9.766, 0.0, 0.005], [4.883, -9.137, 0.003], [-0.018, 0.0, -10.558]], "the_16_nearest_atoms_from_the_guest_by_charge_Å": {"+2": [["N", 0.45, 0.0, 1.89], ["N", 0.52, 1.64, -0.91], ["N", 0.52, -1.64, -0.91], ["N", -1.95, 0.0, 0.0], ["N", 2.79, 0.0, 0.03], ["Al", 2.38, 0.0, 1.85], ["Al", 2.46, 1.6, -0.88], ["Al", 2.46, -1.6, -0.88], ["Al", -0.13, 1.56, -2.74], ["Al", -0.13, -1.56, -2.74], ["Al", -2.57, 0.0, 1.83], ["Al", -0.12, 3.17, 0.04], ["Al", -0.12, -3.17, 0.04], ["Al", -2.64, -1.59, -0.87], ["Al", -2.64, 1.59, -0.88], ["Al", -0.12, 1.62, 2.77]], "+1": [["N", 0.35, -0.04, 1.93], ["N", 0.44, 1.68, -1.03], ["N", 0.45, -1.72, -1.01], ["N", -2.09, -0.01, -0.03], ["N", 2.67, -0.02, -0.02], ["Al", 2.26, -0.02, 1.81], ["Al", 2.34, 1.59, -0.95], ["Al", 2.34, -1.63, -0.95], ["Al", -0.21, 3.13, -0.03], ["Al", -0.23, 1.59, 2.72], ["Al", -0.21, -3.17, -0.03], ["Al", -2.66, -0.02, 1.75], ["Al", -0.24, 1.54, -2.78], ["Al", -0.23, -1.65, 2.72], ["Al", -0.23, -1.59, -2.76], ["Al", -2.72, 1.54, -0.9]], "0": [["N", 0.39, 1.79, -0.99], ["N", 0.39, -1.8, -0.99], ["N", 0.3, 0.0, 2.07], ["N", -2.21, 0.0, 0.02], ["N", 2.6, 0.0, 0.04], ["Al", 2.16, 0.0, 1.88], ["Al", 2.25, -1.61, -0.89], ["Al", 2.26, 1.61, -0.89], ["Al", -0.31, 1.58, -2.7], ["Al", -0.31, -1.58, -2.7], ["Al", -0.29, 3.16, 0.03], ["Al", -0.29, -3.16, 0.03], ["Al", -0.31, -1.6, 2.78], ["Al", -0.31, 1.6, 2.78], ["Al", -2.72, 0.0, 1.79], ["Al", -2.78, 1.54, -0.83]], "-1": [["N", 0.46, -1.91, -0.91], ["N", 0.46, 1.91, -0.91], ["N", -2.23, 0.0, 0.15], ["N", 0.32, 0.0, 2.21], ["N", 2.64, 0.0, 0.15], ["Al", 2.28, 1.61, -0.78], ["Al", 2.28, -1.62, -0.78], ["Al", 2.16, 0.0, 1.98], ["Al", -0.27, 1.51, -2.53], ["Al", -0.27, -1.51, -2.54], ["Al", -0.26, 3.18, 0.15], ["Al", -0.26, -3.18, 0.15], ["Al", -2.74, 1.54, -0.71], ["Al", -2.74, -1.54, -0.71], ["Al", -0.28, -1.59, 2.88], ["Al", -0.28, 1.59, 2.88]]}}}, "notes": {"on all the methods": ["Charges from +2 to −4 were calculated, in a supercell of 96 atoms whose images lie 9.8 Å apart. There, at one mean-value k-point, away from Γ, VASP relaxed 81 defect structures with PBEsol, and then, with r²SCAN, the best at each charge that the defect held. A relaxation stops, often at its first step in the second functional, once it is predicted to gain under 4 meV more in the first or 8 meV in the second (16 after its first step), and that gain is counted. One that runs out of steps may have up to 50 meV left. The size correction (after Kumagai and Oba) uses a static permittivity of 8.9 to 9.6 by axis. Of the structures in PBEsol, 40 began from random distortions, at charges of +2, +1, 0, −1, −2 and −3. Where PBEsol left other forms near the best there, the lowest few were relaxed in r²SCAN too. That stage found no clearly lower state that is counted.", "Only the nearest neighbours are listed, so longer bonds may be left out.", "Every value leaves out spin–orbit coupling, which in r²SCAN hardly changes the host's gap.", "The host was relaxed with its symmetry kept. On a coarser k-mesh that both codes took, VASP's gap with the supercell's PAW files differs from our DFT code's in HSE06 by −0.005 eV (−0.1%), and in DD-RSH-CAM by −0.019 eV (−0.3%).", "DD-RSH-CAM's share of exact exchange comes from the electronic permittivity in r²SCAN, and wasn't made self-consistent. Fitted to the screening in the random-phase approximation on r²SCAN's bands, its inverse range is 1.45 Å⁻¹.", "The search can still miss a lower structure. In 91 settled defects of a random sample, twelve further random starting structures at each charge that they held lowered the least energy at some Fermi level by over 0.1 eV in 11, in r²SCAN's first supercell. The median of those falls was 0.4 eV (17% of the gap), and the largest 1.9 eV. Counting unstable charges too, 27 of 424 states fell by over 0.1 eV. This record's values include no such further random structures.", "To scale any error here, 0.1 eV is 2% of this crystal's gap in HSE06. The tests and other runs of ours that the methods' notes cite mostly used earlier builds of the programs."], "on r²SCAN": ["Aligned by the mean electrostatic potential, HSE06's valence-band top lies 0.65 eV below r²SCAN's, and its conduction-band bottom 0.08 eV above r²SCAN's, whose gap is 4.35 eV with the supercell's settings. Unless it is said below, a deep level stays put while those edges move, so its depth changes by that edge's shift.", "With r²SCAN, VASP also relaxed the states that are stable or nearly so in a larger supercell, of 240 atoms whose images lie 14.4 Å apart, and corrected them likewise. That changed their energies by −0.11 eV at +2, −0.08 eV at +1, −0.10 eV at 0, −0.16 eV at −1, −0.09 eV at −2 and +0.27 eV at −3. The results include those changes, while the structures and the relaxation that follows a capture are the first cell's. Any other charge takes the change of the nearest one that was repeated. Counting from the valence-band top, the first cell alone gave (+2/+1) at 2.56 eV; (+1/0) at 3.24 eV; (0/−1) at 4.75 eV. A still larger cell might move the formation energy by up to as much again, either way.", "At a charge of +2, it has 4 N at 1.95 Å, where B had 4 N at 1.63 to 1.71 Å. At a charge of +1, with one unpaired electron and 89% of the atoms' spin on one Nb, it has 4 N at 1.96 to 2.09 Å, where B had 4 N at 1.63 to 1.71 Å, and lies 0.3 Å off the site. At a charge of 0, with two unpaired electrons and 91% of the atoms' spin on one Nb, it has 4 N at 2.09 to 2.21 Å, where B had 4 N at 1.63 to 1.71 Å, and lies 0.3 Å off the site. At a charge of −1, with three unpaired electrons and 86% of the atoms' spin on one Nb, it has 4 N at 2.16 to 2.24 Å, where B had 4 N at 1.63 to 1.71 Å, and lies 0.3 Å off the site.", "These energies put the crystal 135 meV per atom above its competing phases of other formulas, so it is taken as level with them, which narrows the chemical potentials' range or fixes them.", "At a charge of +1 the defect can capture a hole from the valence-band top, which frees 2.60 eV. The atoms then move, by 1.4 amu^½ Å in mass-weighted distance, and give 0.76 eV to phonons, so the emission peaks at 1.83 eV. Of that relaxation, 0.23 eV is the correction for the cell's size, mostly for the ions' polarisation beyond it. The motion and its forces are only those within the cell. By the forces that set off that motion, the phonons' mean energy is 85 meV, and so the Huang–Rhys factor is 9.0. That makes the band 0.60 eV wide at half its height in the cold, and 0.62 eV at 300 K. The two states' parabolas cross 1.1 eV up, which is the classical barrier to capture without light. Any error in HSE06's gap passes into these energies. Stiff modes rule the phonons' mean energy, so the Huang–Rhys factor is a lower bound. This isn't the light of a transition within Nb's own d or f shells, which wasn't calculated. In our tests of an earlier version of this method in GaN, emission peaks were 0.15 to 0.9 eV too low, or 4 to 26% of its gap.", "Where Nb has a partly filled d or f shell, its levels are less sure, since r²SCAN misplaces such a shell.", "With the Fermi level at the valence-band top, the formation energy is 21.77 eV at a charge of −4. By these runs that charge is never stable, and in a larger cell the defect may not keep it.", "N₂ is taken as no richer than at 1000 K and 1 bar, and all else is at 0 K. With the Fermi level less than 2.66 eV above the valence-band top its energy is below zero, so it would form until it had pushed the Fermi level back. No growth is in equilibrium with so unstable a crystal. ", "The supercell's shape and volume were held, and the strain around this Nb reaches its images, so the formation energies may be too high or too low.", "By this method, the last electron at a charge of −1 is bound hardly more deeply, if at all, than one that traps itself in the perfect crystal, which gains perhaps 0.32 eV with its self-interaction avoided. So it may belong or pass to the host, and that charge may not be stable. HSE06 often makes so wide a gap too narrow, by a few tenths of an eV or, in the widest, by over 2 eV, so levels may lie further from one edge or both than is given, and one just inside the true gap may be missed. The edges' error also passes into the formation energies of charged states, and of those with a shallow or localised carrier.", "The chemical potentials rest on energies at 0 K in r²SCAN, by our DFT code, of the elements, the host and any competing phases, each relaxed within its symmetry and searched for lower magnetic states in small cells. Those phases were picked from lists of known and predicted crystals by earlier calculations and learned potentials' estimates, so one may have been missed. Unmeasured cells that seem to be only the host with a little of the guest weren't counted.", "The formation energy depends only on the difference between the two chemical potentials, and other pairs may give the same."], "on HSE06": ["Our DFT code then relaxed the perfect cell and eight of the defect's structures in HSE06, on the same lattice. The perfect cell's atoms moved by up to 0.01 Å, which gained 0.01 eV, and the defect's structures were given the same moves beforehand. The valence-band top and the gap of 5.04 eV are HSE06's by our DFT code for the crystal's own cell, whose atoms were relaxed likewise, but on a k-mesh and with its symmetry kept. That narrowed the gap by 0.04 eV.", "At each structure's end our DFT code searched for a lower electronic state, with the net spin free. The atoms were held in that search, so it can miss a state that is lower only once they have moved. For the states that count it found none more than 0.03 eV lower.", "With r²SCAN, VASP also relaxed the states that are stable or nearly so in a larger supercell, of 240 atoms whose images lie 14.4 Å apart, and corrected them likewise. That changed their energies by −0.11 eV at +2, −0.08 eV at +1, −0.10 eV at 0, −0.16 eV at −1, −0.09 eV at −2 and +0.27 eV at −3. HSE06 wasn't run in that cell, and its energies at those charges are given the same changes. Any other charge takes the change of the nearest one that was repeated.", "As the Fermi level rises through the gap, the defect's charge goes from +2 to +1, then 0, then −1. (+2/+1) lies 2.40 eV above the valence-band top and 2.65 eV below the conduction-band bottom. (+1/0) lies 3.08 eV above the valence-band top and 1.96 eV below the conduction-band bottom. (0/−1) lies 4.57 eV above the valence-band top and 0.47 eV below the conduction-band bottom.", "Counting from the valence-band top, the study from r²SCAN's energies, in HSE06's gap of 5.08 eV on r²SCAN's structure, has (+2/+1) at 2.60 eV; (+1/0) at 3.23 eV; (0/−1) at 4.68 eV.", "At a charge of +2, it has 4 N at 1.95 Å, where B had 4 N at 1.63 to 1.71 Å. At a charge of +1, with one unpaired electron and 73% of the atoms' spin on one Nb, it has 4 N at 1.96 to 2.08 Å, where B had 4 N at 1.63 to 1.71 Å, and lies 0.3 Å off the site. At a charge of 0, with two unpaired electrons and 70% of the atoms' spin on one Nb, it has 4 N at 2.08 to 2.21 Å, where B had 4 N at 1.63 to 1.71 Å, and lies 0.3 Å off the site. At a charge of −1, with three unpaired electrons and 63% of the atoms' spin on one Nb, it has 5 N at 2.16 to 2.63 Å, where B had 4 N at 1.63 to 1.71 Å, and lies 0.3 Å off the site.", "The defect's own relaxation in HSE06 gained 0.01 eV at +2, 0.01 eV at +1, 0.01 eV at 0, 0.02 eV at −1, 0.02 eV at −2, 0.01 eV at −3 and 0.01 eV at −4.", "At a charge of +2 the defect can capture an electron from the conduction-band bottom, which frees 2.65 eV. The atoms then move, by 1.4 amu^½ Å in mass-weighted distance, and give 0.84 eV to phonons, so the emission peaks at 1.81 eV. Of that relaxation, 0.25 eV is the correction for the cell's size, mostly for the ions' polarisation beyond it. The motion and its forces are only those within the cell. By the forces that set off that motion, the phonons' mean energy is 95 meV, and so the Huang–Rhys factor is 8.8. That makes the band 0.66 eV wide at half its height in the cold, and 0.68 eV at 300 K. The two states' parabolas cross 0.98 eV up, which is the classical barrier to capture without light. Any error in HSE06's gap passes into these energies. Stiff modes rule the phonons' mean energy, so the Huang–Rhys factor is a lower bound. This isn't the light of a transition within Nb's own d or f shells, which wasn't calculated. This hybrid's light, as it's calculated here, wasn't checked against measurement.", "Where Nb has a partly filled d or f shell, its levels are less sure, since its starting structures and spins come from semilocal functionals, and a hybrid too can misplace such a shell.", "In the study in r²SCAN, the last electron at a charge of −1 is bound hardly more deeply, if at all, than one that traps itself in the perfect crystal, which gains perhaps 0.32 eV with its self-interaction avoided. So it may belong or pass to the host, and that charge may not be stable. HSE06 often makes so wide a gap too narrow, by a few tenths of an eV or, in the widest, by over 2 eV, so levels may lie further from one edge or both than is given, and one just inside the true gap may be missed."], "on DD-RSH-CAM": ["Our DFT code then relaxed the perfect cell and eleven of the defect's structures in DD-RSH-CAM, on the same lattice. The perfect cell's atoms hardly moved. The valence-band top and the gap of 5.89 eV are DD-RSH-CAM's by our DFT code for the crystal's own cell, whose atoms were relaxed likewise, but on a k-mesh and with its symmetry kept. That hardly changed the gap. DD-RSH-CAM's share of exact exchange falls from 100% at short range to 23% at long range, which is the inverse of the crystal's electronic permittivity, and is half way between at 0.3 Å.", "At each structure's end our DFT code searched for a lower electronic state, with the net spin free. The atoms were held in that search, so it can miss a state that is lower only once they have moved. For the states that count it found none more than 0.03 eV lower.", "With r²SCAN, VASP also relaxed the states that are stable or nearly so in a larger supercell, of 240 atoms whose images lie 14.4 Å apart, and corrected them likewise. That changed their energies by −0.11 eV at +2, −0.08 eV at +1, −0.10 eV at 0, −0.16 eV at −1, −0.09 eV at −2 and +0.27 eV at −3. DD-RSH-CAM wasn't run in that cell, and its energies at those charges are given the same changes. Any other charge takes the change of the nearest one that was repeated.", "As the Fermi level rises through the gap, the defect's charge goes from +2 to +1, then 0, then −1, then −2, then −3. (+2/+1) lies 2.88 eV above the valence-band top and 3.02 eV below the conduction-band bottom. (+1/0) lies 3.56 eV above the valence-band top and 2.33 eV below the conduction-band bottom. (0/−1) lies 5.15 eV above the valence-band top and 0.75 eV below the conduction-band bottom. (−1/−2) lies 5.78 eV above the valence-band top and 0.11 eV below the conduction-band bottom. (−2/−3) lies 5.82 eV above the valence-band top and 0.07 eV below the conduction-band bottom.", "Counting from the valence-band top, the study from r²SCAN's energies, in HSE06's gap of 5.1 eV, has (+2/+1) at 2.60 eV; (+1/0) at 3.23 eV; (0/−1) at 4.68 eV. That puts (+2/+1) 2.49 eV, (+1/0) 1.86 eV and (0/−1) 0.40 eV below HSE06's conduction-band bottom.", "At a charge of +2, it has 4 N at 1.94 Å, where B had 4 N at 1.63 to 1.71 Å. At a charge of +1, with one unpaired electron and 75% of the atoms' spin on one Nb, it has 4 N at 1.96 to 2.08 Å, where B had 4 N at 1.63 to 1.71 Å. At a charge of 0, with two unpaired electrons and 73% of the atoms' spin on one Nb, it has 4 N at 2.08 to 2.21 Å, where B had 4 N at 1.63 to 1.71 Å, and lies 0.3 Å off the site. At a charge of −1, with three unpaired electrons and 65% of the atoms' spin on one Nb, it has 4 N at 2.16 to 2.22 Å, where B had 4 N at 1.63 to 1.71 Å, and lies 0.3 Å off the site. At a charge of −2, with two unpaired electrons and 72% of the atoms' spin on one Nb, it has 4 N at 2.07 to 2.20 Å, where B had 4 N at 1.63 to 1.71 Å, and lies 0.3 Å off the site.", "The defect's own relaxation in DD-RSH-CAM gained 0.01 eV at +2, 0.01 eV at +1, 0.01 eV at 0, 0.03 eV at −1, 0.03 eV at −2, 0.02 eV at −3 and 0.02 eV at −4.", "At a charge of +2 the defect can capture an electron from the conduction-band bottom, which frees 3.02 eV. The atoms then move, by 1.4 amu^½ Å in mass-weighted distance, and give 0.89 eV to phonons, so the emission peaks at 2.13 eV. Of that relaxation, 0.25 eV is the correction for the cell's size, mostly for the ions' polarisation beyond it. The motion and its forces are only those within the cell. By the forces that set off that motion, the phonons' mean energy is 96 meV, and so the Huang–Rhys factor is 9.3. That makes the band 0.69 eV wide at half its height in the cold, and 0.71 eV at 300 K. The two states' parabolas cross 1.3 eV up, which is the classical barrier to capture without light. Any error in DD-RSH-CAM's gap passes into these energies. Stiff modes rule the phonons' mean energy, so the Huang–Rhys factor is a lower bound. This isn't the light of a transition within Nb's own d or f shells, which wasn't calculated. This hybrid's light, as it's calculated here, wasn't checked against measurement.", "Where Nb has a partly filled d or f shell, its levels are less sure, since its starting structures and spins come from semilocal functionals, and a hybrid too can misplace such a shell. That near the conduction-band bottom, and at so high a charge, (−1/−2) and (−2/−3) may not lie in the gap at all, given the error of the correction for the cell's size.", "The charge −2 is stable by only 0.02 eV, which is within this method's error, so it may not be stable at all. In the study in r²SCAN, the last electron at a charge of −1, −2 and −3 is bound hardly more deeply, if at all, than one that traps itself in the perfect crystal, which gains perhaps 0.32 eV with its self-interaction avoided. So it may belong or pass to the host, and those charges may not be stable."]}, "run_times": ["HSE06 single point, with a search for lower states, in our DFT code, 2 runs (96 atoms): 156 to 1,018 s each on 8 vCPUs (AMD EPYC, Intel Xeon).", "HSE06 relaxation, with a search for lower states, in our DFT code, 9 runs (96 atoms): 151 to 2,505 s each on 8 vCPUs (AMD EPYC, Intel Xeon).", "HSE06 band edges of the host in our DFT code (16 atoms): 18 s on 16 vCPUs (AMD EPYC).", "HSE06 relaxation of the host's own cell in our DFT code (16 atoms): 50 s on 8 vCPUs (AMD EPYC).", "HSE06 band edges of the host in our DFT code (16 atoms): 128 s on 8 vCPUs (Intel Xeon).", "DD-RSH-CAM single point, with a search for lower states, in our DFT code, 2 runs (96 atoms): 243 to 2,755 s each on 8 vCPUs (AMD EPYC, Intel Xeon).", "DD-RSH-CAM relaxation, with a search for lower states, in our DFT code, 12 runs (96 atoms): 151 to 8,578 s each on 8 vCPUs (AMD EPYC, Intel Xeon).", "DD-RSH-CAM band edges of the host in our DFT code (16 atoms): 27 s on 16 vCPUs (AMD EPYC).", "DD-RSH-CAM relaxation of the host's own cell in our DFT code (16 atoms): 93 s on 8 vCPUs (AMD EPYC).", "DD-RSH-CAM band edges of the host in our DFT code (16 atoms): 83 s on 8 vCPUs (AMD EPYC).", "HSE06 single point of a reference in our DFT code, 2 runs (1 to 12 atoms): 19 to 21 s each on 8 vCPUs (AMD EPYC).", "r²SCAN single point, with a search for lower states, in our DFT code, 5 runs (96 atoms): 30 to 184 s each on 8 vCPUs (AMD EPYC, Intel Xeon).", "r²SCAN single point of a reference in our DFT code, 2 runs (1 to 12 atoms): 3 to 9 s each on 8 vCPUs (AMD EPYC, Intel Xeon).", "G₀W₀ of the host in our DFT code (16 atoms): 20 s on 16 vCPUs (AMD EPYC).", "G₀W₀ of a doped supercell in our DFT code (96 atoms): 60 s on 16 vCPUs (AMD EPYC)."]}